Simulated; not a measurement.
{"formula": "Bi12SiO20", "space_group": "I23", "property": "quasiparticle band gap", "method": {"name": "G₀W₀ from r²SCAN, without phonons or spin–orbit coupling, but for the values that name the coupling", "program": "dft", "known_error": "In our tests on nine simple compounds of Tl, Pb or Bi, G₀W₀ from r²SCAN was 0.3 eV too wide on average with spin–orbit coupling."}, "notes": ["For the gap with spin–orbit coupling, each band edge is moved as the coupling moves it in r²SCAN.", "Excitons absorb light below this gap: by some tens of meV in a covalent semiconductor, by up to several tenths of an eV in an oxide, and by 1 to 4 eV where molecular ions or separate groups, such as NO₂⁻ or VO₄³⁻, hold them.", "The DFT code gives the quasiparticle levels, and our own scripts extrapolate them in plane waves and k-points and interpolate them onto a denser mesh of k-points.", "Coordinates of k are in the reciprocal axes of the conventional cell."], "caution": "Some of these results are doubtful; see the notes after them.", "values": {"band_gap_eV": 3.83, "gap_type": "indirect", "valence_top_at": "Γ", "conduction_bottom_at": "H", "least_direct_gap_eV": 4.14, "least_direct_gap_at": "near k = (0.6, 0, 0)", "numerical_error_eV": 0.1, "quasiparticle_weight_at_valence_top": 0.76, "quasiparticle_weight_at_conduction_bottom": 0.82, "gap_between_the_same_states_in_r²SCAN_eV": 2.92, "gap_between_the_same_states_with_bare_exchange_eV": 10.4, "band_gap_with_spin_orbit_eV": 3.48, "conduction_bottom_with_spin_orbit_at": "near k = (0.67, 0, 0)", "least_direct_gap_with_spin_orbit_eV": 3.73}, "measured": ["Measured: band gap 3.25 eV (sillenite, single crystal).", "Measured: band gap 3.2 eV (single crystal).", "Measured: band gap 3.16 eV (powder, diffuse reflectance UV-vis absorption edge)."], "structure": {"cell": {"a": 10.147}, "sites": [["Bi", "24f", 0.0162, 0.1759, 0.3178], ["Si", "2a", 0, 0, 0], ["O", "8c", 0.1972, 0.1972, 0.1972], ["O", "8c", 0.4061, 0.4061, 0.4061], ["O", "24f", 0.0136, 0.3667, 0.7503]], "relaxed_in": "r²SCAN", "starting_structure": "a measured one from the Crystallography Open Database"}, "ground_state": {"method": "r²SCAN", "program": "dft", "energy_above_hull_meV_per_atom": 0, "band_gap_eV": 2.91, "band_gap_with_spin_orbit_eV": 2.56, "magnetic_order": "none"}, "notes_on_the_results": {"notes": ["Those differ slightly, which adds to the error of any difference between the runs, and can by itself fail a check.", "On 16 k-points, with the screening and the empty bands cut off at 100 eV, G₀W₀'s gap is an unconverged 3.40 eV. Extrapolating the mesh, from 8 and 16 points, changes that by 0.00 eV. Extrapolating the basis, by runs with harder PAW files and cutoffs of up to 260 eV on a coarser mesh, and by a remainder that is fitted to higher cutoffs in small cells, changes it by +0.43 eV. The numerical error is about ±0.10 eV, mostly from the basis.", "The remaining notes are on the crystal's structure and ground state.", "The ground state's band edges weren't searched for again with spin–orbit coupling, so its gap with that may be too wide."]}, "run_times": {"this_property": ["G₀W₀@r²SCAN quasiparticle energies with their ground state, 2 runs (33 atoms, 1,338 bands, 100 eV screening cutoff): 25 s (2×2×2 k-mesh) and 1.8 min (16 k-points) on 16 vCPUs (AMD EPYC).", "G₀W₀@r²SCAN quasiparticle energies with their ground state (33 atoms, 1 k-point, 1,338 bands, 100 eV screening cutoff): 28 s on 4 vCPUs (AMD EPYC).", "G₀W₀@r²SCAN quasiparticle energies with their ground state, 2 runs (33 atoms, 1 k-point): 1.7 min (1,476 bands, 105 eV screening cutoff) and 4.7 min (2,714 bands, 165 eV screening cutoff) on 16 vCPUs (AMD EPYC).", "G₀W₀@r²SCAN quasiparticle energies with their ground state (33 atoms, 1 k-point, 5,172 bands, 260 eV screening cutoff): 9.5 min on 60 vCPUs (Intel Xeon).", "r²SCAN single point with band energies, 2 runs (33 atoms, 3×3×3 k-mesh): 15 s (bands at 2 k-points) and 16 s (bands at 1 k-point) on 4 vCPUs (AMD EPYC).", "r²SCAN+SOC single point with band energies (33 atoms, 3×3×3 k-mesh, with a search for the band edges over many further k-points): 40 s on 16 vCPUs (AMD EPYC).", "Together these used 12 vCPU-hours."]}}